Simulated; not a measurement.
{"formula": "BaSrInNbO6", "space_group": "F-43m", "property": "electric field gradients and quadrupole couplings", "method": {"name": "r²SCAN", "program": "dft", "known_error": "In our tests on 74 crystals, 83 quadrupole couplings of various elements lay typically 10% from the measured ones, and within 25% four times in five, though small ones can be far off."}, "notes": ["The gradients are for atoms at rest. Vzz is the tensor's principal value of largest size. A coupling is the size of eQVzz/h, for the isotope's tabulated quadrupole moment Q (Stone, IAEA, INDC(NDS)-0833, 2021).", "Spin–orbit coupling is left out, which can move the gradients at and beside In. In our tests it moved some heavy elements' by next to nothing, and Bi's in Bi₂Se₃ by over half.", "The remaining notes are on the crystal's structure and ground state.", "In a wide-gap oxide of Ti, V, Nb, Ta, Mo or W, the gap in r²SCAN is typically 0 to 15% below the measured edge of absorption, by our tests."], "structure": {"cell": {"a": 8.243}, "sites": [["Ba", "4a", 0, 0, 0], ["Sr", "4b", 0.5, 0.5, 0.5], ["In", "4c", 0.25, 0.25, 0.25], ["Nb", "4d", 0.75, 0.75, 0.75], ["O", "24g", 0.5096, 0.25, 0.25]], "relaxed_in": "r²SCAN", "starting_structure": "a calculated one from the Materials Project"}, "values": {"sites": {"Ba": {"Vzz_1e21_V_per_m2": 0.0}, "Sr": {"Vzz_1e21_V_per_m2": 0.0}, "In": {"Vzz_1e21_V_per_m2": 0.0}, "Nb": {"Vzz_1e21_V_per_m2": 0.0}, "O": {"Vzz_1e21_V_per_m2": 2.8, "asymmetry": 0.4, "Vzz_axis": "along ⟨100⟩ (along its bonds to In and Nb)", "isotope": "17O", "quadrupole_coupling_size_MHz": 1.73, "highest_NQR_line_MHz": 0.505}}}, "ground_state": {"method": "r²SCAN", "program": "dft", "energy_above_hull_meV_per_atom": 23, "magnetic_order": "none"}, "notes_on_the_results": {"notes": ["By Löwdin's projections, O's p orbital along the axis of Vzz holds 1.61 electrons, and the two across it 1.69 each on average. These counts move charge from anions to cations, so they compare only between sites with like neighbours, and to about 0.03 electron. In our tests an imbalance of under 0.2 electron followed the gradient poorly."]}, "run_times": {"this_property": ["r²SCAN single point with electric field gradients (10 atoms, 7×7×7 k-mesh): 6 s on 4 vCPUs (AMD EPYC).", "r²SCAN single point (10 atoms, 7×7×7 k-mesh): 8 s on 4 vCPUs (AMD EPYC).", "Together these used 56 vCPU-seconds."]}}